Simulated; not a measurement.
{"formula": "Ra3U2N6", "space_group": "I4/mmm", "property": "band gap", "method": {"name": "HSE06, without phonons or spin–orbit coupling, but for the values that name the coupling", "program": "dft", "known_error": "In our three tests on gaps that end in an empty f level, HSE06 without spin–orbit coupling lay 0 to 1.1 eV above the measured optical gap."}, "notes": ["HSE06's band edges were sought on its k-mesh, at points where the ground state's bands lie at or near their edges, and where its own levels pointed to a narrower gap. So a place that symmetry doesn't fix is usually taken from those bands, and is only rough.", "The change that spin–orbit coupling makes to the gap is from HSE06 made self-consistent with it.", "Coordinates of k are in the reciprocal axes of the conventional cell.", "The remaining notes are on the crystal's structure and ground state.", "Nearly all the compounds of Ra from which the hull is built are copies of like elements' compounds, so a missing competing phase is likelier than usual.", "In our tests against measurement, r²SCAN bound U₂N₃ too strongly, by 0.12 to 0.15 eV per atom, though it had UN's formation energy right.", "DFT can miss strong correlation in the 5f bands of uranium, so the real states at the Fermi level may be quite different."], "caution": "Some of these results are doubtful; see the notes after them.", "structure": {"cell": {"a": 4.376, "c": 22.966}, "sites": [["Ra", "2a", 0, 0, 0], ["Ra", "4e", 0, 0, 0.1864], ["U", "4e", 0, 0, 0.4027], ["N", "4e", 0, 0, 0.316], ["N", "8g", 0, 0.5, 0.0901]], "relaxed_in": "r²SCAN", "starting_structure": "a guess, made by putting other elements into another crystal's structure, with its cell estimated from like compounds, by learned potentials and a fit to DFT's volumes"}, "values": {"band_gap_eV": 0.28, "gap_type": "indirect", "valence_top_at": "zone-boundary point k = (0.5, 0.5, 0.5)", "conduction_bottom_at": "Γ", "least_direct_gap_eV": 0.55, "least_direct_gap_at": "near k = (0, 0, 0.56)", "band_gap_with_spin_orbit_eV": 0.21, "least_direct_gap_with_spin_orbit_eV": 0.24}, "ground_state": {"method": "r²SCAN", "program": "dft", "energy_above_hull_meV_per_atom": 33, "band_gap_eV": 0.0, "band_gap_with_spin_orbit_eV": 0.0, "magnetic_order": "none"}, "notes_on_the_results": {"notes": ["In so narrow a gap the coupling may have inverted the bands, which this calculation doesn't check.", "The remaining notes are on the crystal's structure and ground state.", "The ground state's bands, in r²SCAN, touch or overlap only slightly, and that functional can close a real gap.", "Spin–orbit coupling takes the ground state's density of states at the Fermi level from 0.20 to 0.26 per eV per atom."]}, "run_times": {"this_property": ["HSE06 single point with band energies, 3 runs (11 atoms, 72 k-points): from 5.1 min (bands at 2 k-points) to 8.7 min (bands at 5 k-points) on 16 vCPUs (Intel Xeon), summing to 22 min.", "HSE06 single point (11 atoms, 72 k-points): 2.2 min on 16 vCPUs (Intel Xeon).", "HSE06+SOC single point with band energies, 2 runs (11 atoms, 72 k-points, bands at 3 k-points): 28 min each on 32 vCPUs (Intel Xeon).", "Together these used 37 vCPU-hours."]}}